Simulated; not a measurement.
{"formula": "KNBr", "space_group": "C2/m", "property": "relaxed structure and formation energy", "method": {"name": "r²SCAN+rVV10", "program": "dft"}, "notes": ["A learned potential took the relaxation's first steps, and DFT finished it. No distortion of lower symmetry was looked for, except any that an order of spins or orbitals brings, so the crystal may be unstable against one.", "The hull is built from a list of measured and predicted phases of these elements, in the same method. Most of those were relaxed by a learned potential and then loosely by DFT, which in a few left the potential's cell as it was.", "The formation energy is relative to bcc K, N₂ molecules and solid Br₂.", "Our list of phases has no other structure of this formula, so none was compared.", "The gap in r²SCAN+rVV10 is typically 20 to 30% too narrow, by our tests."], "values": {"formation_energy_eV_per_atom": -1.282, "energy_above_hull_meV_per_atom": 53, "cohesive_energy_eV_per_atom": 3.68, "band_gap_eV": 4.24, "gap_is_direct": false, "least_direct_gap_eV": 4.33, "density_g_per_cm3": 2.39, "volume_Å3_per_atom": 30.75, "magnetic_order": "none", "dimensions_of_bonding": 3, "is_polar": false, "nearest_neighbours_Å": {"N–N": 1.1, "K–N": 2.95, "K–Br": 3.23}, "neighbours": {"K": "1 N at 2.95 Å and 5 Br (1 at 3.23, 1 at 3.28 and 3 at 3.31 Å)", "N": "1 N at 1.10 Å and 1 K at 2.95 Å", "Br": "5 K (1 at 3.23, 1 at 3.28 and 3 at 3.31 Å)"}, "lowest_mixture_of_other_formulas": [{"formula": "KBr", "space_group": "Fm-3m", "share_of_atoms": 0.667, "formation_energy_eV_per_atom": -1.979, "structure_is_from": "the Materials Project"}, {"formula": "N2", "space_group": "P4_2/mnm", "share_of_atoms": 0.333, "formation_energy_eV_per_atom": -0.047, "structure_is_from": "the Materials Project"}], "energy_above_that_mixture_meV_per_atom": 53}, "structure": {"cell": {"a": 9.584, "b": 5.893, "c": 6.536, "beta": 91.12}, "sites": [["K", "4i", 0.1741, 0, 0.251], ["N", "4i", 0.4531, 0, 0.4508], ["Br", "4i", 0.1685, 0, 0.7573]], "relaxed_in": "r²SCAN+rVV10", "before_relaxation": {"source": "a calculated one from the Open Quantum Materials Database", "space_group": "C2/m", "cell": {"a": 9.702, "b": 5.978, "c": 6.556, "beta": 92.22}, "sites": [["K", "4i", 0.1742, 0, 0.2488], ["N", "4i", 0.4507, 0, 0.453], ["Br", "4i", 0.1675, 0, 0.7572]]}}, "notes_on_the_results": {"notes": ["No moments survive from a start with parallel spins.", "The band gap is indirect, from Γ to a point near k = (0, 0.65, 0). The least direct gap lies at a point near k = (0, 0.67, 0). Here k is in the reciprocal axes of the conventional cell."], "on_the_method": {"known_error": "On compounds with a large volume per atom in our tests, it missed measured formation enthalpies by 0.06 eV per atom and volumes by 1.7% on average. Its competing phases and elements may have used any of our builds. Put on one zero, their energies agreed within 0.13 meV per atom in nine of ten, but about one magnetic run in fifty ended in another state."}}, "run_times": {"relaxation_and_ground_state": ["The learned potential PET-MAD, first guess at the structure, which DFT may not use (6 atoms): 14 s on 4 vCPUs (Intel Xeon).", "r²SCAN+rVV10 single point, 2 runs (6 atoms): 13 s (240 k-points) and 14 s (48 k-points, spin-polarised) on 4 vCPUs (Intel Xeon).", "r²SCAN+rVV10 relaxation (6 atoms, 48 k-points, 5 steps): 10 s on 4 vCPUs (Intel Xeon).", "r²SCAN+rVV10 single point with band energies, 3 runs (6 atoms, 48 k-points): from 8 s (bands at 29 k-points) to 20 s (bands at 107 k-points) on 4 vCPUs (Intel Xeon), summing to 38 s.", "Together these used 5.9 vCPU-minutes."]}}